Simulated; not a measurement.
{"formula": "Cs2Na2PuS4", "space_group": "C2/m", "property": "effective masses", "method": {"name": "r²SCAN+rVV10 without spin–orbit coupling or phonons, as the bare bands' conductivity masses, averaged over each edge's carriers at 300 K", "program": "The DFT code and BoltzTraP2 26.3.1"}, "notes": ["A carrier's mass is the harmonic mean over directions.", "The distance to the next band is the least at one k-point, among the states within 0.1 eV of the edge.", "The masses are averaged over magnetic domains.", "The moments are held in their order, which a real crystal may have lost at 300 K. Another order, even of nearly the same energy, can halve or double a heavy mass.", "Values are capped at 50 mₑ. A heavier mass is only rough, and the interpolation's noise can make it far too light.", "In reality an actinide's 5f bands are much changed by spin–orbit coupling and by correlation, which are left out, so the figures for any edge that is made of them are only a rough guide.", "The remaining notes are on the crystal's structure and ground state.", "A partly filled 5f shell has several states in r²SCAN, and a calculation can end in one that is up to 0.1 eV per atom above the lowest, with another gap and another ranking of the magnetic orders.", "r²SCAN puts the filled 5f levels of plutonium too high and the empty ones too low, so the real gap may be much wider than r²SCAN's.", "With spin–orbit coupling a gap in r²SCAN+rVV10 is usually too narrow, so it needn't be nearer the real one than the gap without.", "r²SCAN+rVV10 can choose the wrong magnetic order, or give one to a crystal that really has none."], "caution": "Some of these results are doubtful; see the notes after them.", "structure": {"cell": {"a": 15.885, "b": 4.287, "c": 7.988, "beta": 110.06}, "sites": [["Cs", "4i", 0.1363, 0, 0.5582], ["Na", "4i", 0.321, 0, 0.0289], ["Pu", "2a", 0, 0, 0], ["S", "4i", 0.1809, 0, 0.1632], ["S", "4i", 0.4933, 0, 0.2184]], "relaxed_in": "r²SCAN+rVV10", "starting_structure": "a calculated one from the Alexandria database"}, "values": {"electron_mass_mₑ": 36, "electron_masses_by_direction_mₑ": {"along b": 29, "at 12° from [101]": 33, "at 21° from c": "over 50"}, "electron_density_of_states_mass_mₑ": 12, "effective_density_of_conduction_states_at_300_K_per_cm3": 1.1e+21, "distance_to_the_next_conduction_band_of_its_spin_eV": 0.09, "hole_mass_mₑ": 8.3, "hole_masses_by_direction_mₑ": {"at 2° from the normal to the bc plane": 4.8, "along b": 9.2, "at 2° from c": 22}, "hole_density_of_states_mass_mₑ": 9.7, "effective_density_of_valence_states_at_300_K_per_cm3": 7.6e+20, "distance_to_the_next_valence_band_of_its_spin_eV": 0.09}, "ground_state": {"method": "r²SCAN+rVV10", "program": "dft", "energy_above_hull_meV_per_atom": 35, "magnetic_order": "antiferromagnetic"}, "notes_on_the_results": {"notes": ["Electrons: 28.7 mₑ along b, 33.3 at 12° from [101] and 56 at 21° from c, with a harmonic mean of 36.2. Their density-of-states mass, with all bands and valleys, is 12.2 mₑ. At the edge's own wavevector, the next band of its spin lies 0.20 eV higher. Among the states within 0.1 eV of the edge, that vertical distance falls to about 0.09 eV.", "The gap of these bands, 0.97 eV, is well under HSE06's, 1.89, so their edges may be other states than the real ones, or have other shapes.", "The magnetic cell is twice as large as the crystal's primitive cell. That folds the bands, so the next band can be the same one, brought from another wavevector.", "The remaining notes are on the crystal's structure and ground state.", "The ground state's moments on plutonium are the spins alone, without the orbital moments that spin–orbit coupling brings. The real moments on plutonium, and their order, may be quite different, or they may vanish."], "on_the_method": {"known_error": "We have no test on magnets or on bands as narrow as its electrons' and holes', whose masses depend strongly on the functional, and whose real carriers often hop as small polarons."}}, "run_times": {"this_property": ["r²SCAN+rVV10 single point with band energies, 6 runs (18 atoms, 80 k-points, spin-polarised): from 79 s (bands at 1 k-point) to 10 min (bands at 320 k-points) on 16 vCPUs (Intel Xeon), summing to 21 min.", "BoltzTraP2, band interpolation and Boltzmann transport (18 atoms, 20 bands, 408 irreducible k-points): 8 s on 4 vCPUs (Intel Xeon).", "Together these used 5.6 vCPU-hours."]}}